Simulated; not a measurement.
{"formula": "Cu2MgSiTe4", "space_group": "I-42m", "property": "point defect", "of": {"defect": "Ho on Cu's site"}, "method": {"name": "HSE06 supercell at one k-point, with the atoms held where r²SCAN+rVV10 left them after a search in PBEsol, and corrected for its size, with the 4f electrons of Ho held in the core, as many as Ho³⁺ has", "program": "VASP 6.6.1, with our DFT code for the band gap and the permittivities, and pydefect 0.10.1 for the correction", "known_error": "This sort of defect wasn't checked systematically, but donors' levels deeper than 0.1 eV were 0.3 eV from measured ones on average, and anion vacancies' 0.5 eV; any level at which the 4f shell of Ho gains or loses an electron is missing, and so is any charge that needs one."}, "notes": ["Charges from +2 to 0 were calculated, in a supercell of 48 atoms whose images lie 11.3 Å apart. There, at one mean-value k-point, away from Γ, VASP relaxed eleven defect structures with PBEsol, and then, with r²SCAN+rVV10, the best at each charge that the defect held. A relaxation stops, often at its first step in the second functional, once it is predicted to gain under 4 meV more in the first or 8 meV in the second, and that gain is counted. One that runs out of steps may have up to 50 meV left. The size correction (after Kumagai and Oba) uses a static permittivity of 10.5 to 11.1 by axis.", "The remaining notes are on the crystal's structure and ground state.", "r²SCAN+rVV10 puts Cu's and Ag's filled d levels too high, so such a compound's gap is typically 0.6 to 1.1 eV too narrow, and can close.", "With spin–orbit coupling a gap in r²SCAN+rVV10 is usually too narrow, so it needn't be nearer the real one than the gap without."], "caution": "Some of these results are doubtful; see the notes after them.", "values": {"host_band_gap_eV": 1.56, "stable_charges": [2, 1, 0], "further_charges_may_be_stable": true, "transition_levels": [{"charges": "+2/+1", "above_valence_band_eV": 0.72, "below_conduction_band_eV": 0.84}, {"charges": "+1/0", "above_valence_band_eV": 0.82, "below_conduction_band_eV": 0.74}]}, "structure": {"cell": {"a": 6.11, "c": 11.741}, "sites": [["Cu", "4d", 0, 0.5, 0.25], ["Mg", "2a", 0, 0, 0], ["Si", "2b", 0, 0, 0.5], ["Te", "8i", 0.232, 0.232, 0.3667]], "relaxed_in": "r²SCAN+rVV10", "starting_structure": "a calculated one, made by putting other elements into a structure from the Materials Project or the Crystallography Open Database and relaxing it with the learned potential PET-OMat"}, "ground_state": {"method": "r²SCAN+rVV10", "program": "our DFT code", "energy_above_hull_meV_per_atom": 25, "magnetic_order": "none"}, "notes_on_the_results": {"notes": ["VASP then ran HSE06 on three of the defect's structures and on the perfect cell, with the atoms held. Those are the states that were stable in r²SCAN or might become so, and the hybrid hasn't tested any other charge. The valence-band top is the perfect cell's highest level, moved by r²SCAN's step from its k-point to the true top, and the gap of 1.6 eV is HSE06's by our DFT code. These values leave out spin–orbit coupling, which narrows the ground state's gap by 0.15 eV.", "As the Fermi level rises through the gap, the defect's charge goes from +2 to +1, then 0. (+2/+1) lies 0.72 eV above the valence-band top and 0.84 eV below the conduction-band bottom. (+1/0) lies 0.82 eV above the valence-band top and 0.74 eV below the conduction-band bottom. No negative state was found to be stable in the gap.", "Counting from the valence-band top, the study from r²SCAN+rVV10's energies, in the same gap, has (+2/+1) at 0.68 eV; (+1/0) at 0.87 eV.", "At a charge of +2, it has 1 Cu at 2.87 Å, 6 Te at 2.92 to 3.27 Å, 1 Si at 3.11 Å and 1 Mg at 3.23 Å, where Cu had 4 Te at 2.56 Å (of which 1 Te is now 4.48 Å away), and lies 2.2 Å off the site. At a charge of +1, with one unpaired electron and 40% of the atoms' spin on one Ho, it has 1 Si at 2.76 Å, 1 Cu at 2.88 Å, 6 Te at 2.98 to 3.27 Å and 1 Mg at 3.18 Å, where Cu had 4 Te at 2.56 Å (of which 1 Te is now 4.68 Å away), and lies 2.3 Å off the site. At a charge of 0, it has 1 Si at 2.63 Å, 1 Cu at 2.93 Å, 5 Te at 2.99 to 3.18 Å and 1 Mg at 3.20 Å, where Cu had 4 Te at 2.56 Å (of which 1 Te is now 4.95 Å away), and lies 2.5 Å off the site.", "The 4f electrons of Ho are held in the core, so any band edge, level or trapping that they would bring is left out. No run was made at a negative charge, since the search stops where PBEsol shows no level of the defect's own for more electrons, so such a state isn't ruled out.", "At a charge of +2, +1 and 0 it has moved so far that it is really an interstitial beside a vacancy. Only the nearest neighbours are listed, so longer bonds may be left out.", "The charge +1 is stable by only 0.05 eV, which is within this method's error, so it may not be stable at all."]}, "run_times": {"this_property": ["Our DFT code, r²SCAN single point, 2 runs (8 atoms): 13 s (75 k-points) and 15 s (200 k-points) on 4 vCPUs (Intel Xeon).", "Our DFT code, r²SCAN single point with band energies, 3 runs (8 atoms): from 6 s (75 k-points, bands at 14 k-points) to 10 s (75 k-points, bands at 49 k-points) on 4 vCPUs, summing to 24 s.", "Our DFT code, HSE06 single point with band energies (8 atoms, 75 k-points, bands at 4 k-points): 74 s on 16 vCPUs (AMD EPYC).", "Our DFT code, r²SCAN DFPT Γ-point phonons, permittivity and Born charges with their ground state (8 atoms, 5×5×5 k-mesh, further k-points of its own for the field's response): 60 s on 16 vCPUs (AMD EPYC).", "pydefect, finite-size charge corrections, 10 runs: 2 s each on 4 vCPUs (AMD EPYC), summing to 20 s.", "Its runs, timed or not, include those on the perfect crystal, and the semilocal search for the defect's structures."]}}